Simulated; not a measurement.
{"formula": "Na4SnO4", "space_group": "P-1", "property": "electric field gradients and quadrupole couplings", "method": {"name": "r²SCAN", "program": "dft", "known_error": "In our tests on 74 crystals, 83 quadrupole couplings of various elements lay typically 10% from the measured ones, and within 25% four times in five, though small ones can be far off."}, "notes": ["The gradients are for atoms at rest. Vzz is the tensor's principal value of largest size. A coupling is the size of eQVzz/h, for the isotope's tabulated quadrupole moment Q (Stone, IAEA, INDC(NDS)-0833, 2021). A site's number counts its element's sites in the structure's order.", "Spin–orbit coupling is left out, which can move the gradients at and beside Sn. In our tests it moved some heavy elements' by next to nothing, and Bi's in Bi₂Se₃ by over half.", "The remaining notes are on the crystal's structure and ground state.", "The gap in r²SCAN is typically 20 to 30% too narrow, by our tests."], "values": {"sites": {"Na1": {"Vzz_1e21_V_per_m2": 0.95, "asymmetry": 0.22, "Vzz_axis": "towards a neighbouring O", "isotope": "23Na", "quadrupole_coupling_size_MHz": 2.4, "highest_NQR_line_MHz": 1.21}, "Na2": {"Vzz_1e21_V_per_m2": -1.05, "asymmetry": 0.3, "Vzz_axis": "towards a neighbouring O", "isotope": "23Na", "quadrupole_coupling_size_MHz": 2.65, "highest_NQR_line_MHz": 1.34}, "Na3": {"Vzz_1e21_V_per_m2": -1.53, "asymmetry": 0.52, "Vzz_axis": "at 43° to its shortest bond (to O)", "isotope": "23Na", "quadrupole_coupling_size_MHz": 3.85, "highest_NQR_line_MHz": 2.01}, "Na4": {"Vzz_1e21_V_per_m2": 1.37, "asymmetry": 0.35, "Vzz_axis": "at 89° to its shortest bond (to O)", "isotope": "23Na", "quadrupole_coupling_size_MHz": 3.44, "highest_NQR_line_MHz": 1.75}, "Sn": {"Vzz_1e21_V_per_m2": -5.96, "asymmetry": 0.22}, "O1": {"Vzz_1e21_V_per_m2": 8.02, "asymmetry": 0.18, "isotope": "17O", "quadrupole_coupling_size_MHz": 4.96, "highest_NQR_line_MHz": 1.48}, "O2": {"Vzz_1e21_V_per_m2": 8.1, "asymmetry": 0.06, "isotope": "17O", "quadrupole_coupling_size_MHz": 5.01, "highest_NQR_line_MHz": 1.5}, "O3": {"Vzz_1e21_V_per_m2": 8.15, "asymmetry": 0.19, "isotope": "17O", "quadrupole_coupling_size_MHz": 5.04, "highest_NQR_line_MHz": 1.5}, "O4": {"Vzz_1e21_V_per_m2": 9.17, "asymmetry": 0.03, "isotope": "17O", "quadrupole_coupling_size_MHz": 5.68, "highest_NQR_line_MHz": 1.7}}}, "structure": {"cell": {"a": 5.859, "b": 5.871, "c": 8.818, "alpha": 82.22, "beta": 71.16, "gamma": 68.53}, "sites": [["Na", "2i", 0.0195, 0.2644, 0.4359], ["Na", "2i", 0.112, 0.7205, 0.1956], ["Na", "2i", 0.255, 0.2433, 0.0076], ["Na", "2i", 0.4379, 0.2485, 0.596], ["Sn", "2i", 0.3405, 0.7212, 0.7648], ["O", "2i", 0.1244, 0.517, 0.8045], ["O", "2i", 0.2012, 0.986, 0.6201], ["O", "2i", 0.3221, 0.4797, 0.372], ["O", "2i", 0.3506, 0.8401, 0.9573]], "relaxed_in": "r²SCAN", "starting_structure": "a measured one from the Crystallography Open Database"}, "ground_state": {"method": "r²SCAN", "program": "dft", "energy_above_hull_meV_per_atom": 26, "magnetic_order": "none"}, "run_times": {"this_property": ["r²SCAN single point with electric field gradients (18 atoms, 168 k-points): 10 s on 16 vCPUs (AMD EPYC)."]}}